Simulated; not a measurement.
{"formula": "VRh2Pt", "space_group": "Amm2", "property": "plasma frequency and Fermi velocity", "method": {"name": "r²SCAN", "program": "The DFT code and BoltzTraP2 26.3.1", "known_error": "In our tests on 28 metals, its plasma frequencies missed the measured ones by 13% in the median and were mostly too high, most of all in the magnets Fe and FeSn, at 1.7 and 2.6 times the measured."}, "notes": ["BoltzTraP2 interpolated the bands from 301 irreducible k-points. The sums over the Fermi surface are at 300 K, without spin–orbit coupling. The plasma frequency is Drude's, unscreened. All electrons are taken to have one mean free path λ, which isn't calculated. Correlations that make electrons heavier are left out."], "values": {"plasma_frequency_eV": 3.82, "rms_fermi_velocity_1e5_m_per_s": 3.17, "resistivity_times_mean_free_path_1e-16_ohm_m2": 12.0, "lowest_plasma_frequency_eV": 3.63, "highest_plasma_frequency_eV": 4.16, "resistivity_times_mean_free_path_along_best_axis_1e-16_ohm_m2": 10.3, "resistivity_times_mean_free_path_along_worst_axis_1e-16_ohm_m2": 13.1}, "structure": {"cell": {"a": 4.309, "b": 5.424, "c": 9.446}, "sites": [["V", "2a", 0, 0, 0], ["V", "2b", 0.5, 0, 0.3408], ["Rh", "2a", 0, 0, 0.5033], ["Rh", "2b", 0.5, 0, 0.8397], ["Rh", "4d", 0, 0.2493, 0.2585], ["Pt", "4e", 0.5, 0.2475, 0.0895]], "relaxed_in": "r²SCAN", "starting_structure": "a calculated one from the Open Quantum Materials Database"}, "ground_state": {"method": "r²SCAN", "program": "dft", "energy_above_hull_meV_per_atom": 3, "magnetic_order": "none"}, "notes_on_the_results": {"notes": ["The plasma frequency is 4.16 eV along a, 3.64 along c and 3.63 along b, with a root mean square of 3.82. On their own k-mesh, these sums have 0.77 states per eV and atom at the Fermi level.", "The resistivity times λ is 10.3 × 10⁻¹⁶ Ω m² along a, 12.9 along b and 13.1 along c, with a harmonic mean of 12.0."]}, "run_times": {"this_property": ["r²SCAN single point with band energies (8 atoms, 420 k-points, bands at 125 k-points): 41 s on 4 vCPUs (Intel Xeon).", "r²SCAN single point with band energies, 2 runs (8 atoms, 420 k-points): 18 s (bands at 301 k-points) and 27 s (bands at 320 k-points) on 16 vCPUs (Intel Xeon).", "BoltzTraP2, band interpolation and Boltzmann transport, 2 runs (8 atoms, 10 bands): 4 s (125 irreducible k-points) and 4 s (301 irreducible k-points) on 4 vCPUs (AMD EPYC).", "Together these used 15 vCPU-minutes."]}}